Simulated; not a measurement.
{"formula": "LaYO3", "space_group": "P2_1/m", "property": "large polarons", "method": {"name": "r²SCAN, by Fröhlich's model and Feynman's solution of it, from the band masses, the Born charges and the vibrations at Γ", "program": "dft", "known_error": "In our tests on six simple semiconductors and halides, the electrons' coupling lay within 20% of the value that follows from measurements in five (listed by Devreese, arXiv:cond-mat/0004497) and was half of it in CuCl (whose measured phonon we took from memory), and holes, edges of d or f bands and compounds of Pb, Bi or Po weren't tested."}, "notes": ["Masses are in electron masses, at the polar phonons' energy from each band edge, and α is the Fröhlich coupling. The model leaves out short-range forces, which can trap a carrier whatever its α.", "Here k is in the reciprocal vectors of the cell that is given.", "The remaining notes are on the crystal's structure and ground state.", "The gap in r²SCAN is typically 20 to 30% too narrow, by our tests."], "caution": "The crystal's structure or ground state is in some doubt; see the notes after the results.", "values": {"electron_frohlich_coupling": 2.49, "electron_polaron_binding_meV": 156, "electron_polaron_mass_m_e": 1.1, "hole_frohlich_coupling": null, "hole_polaron_binding_meV": null, "hole_polaron_mass_m_e": null, "mean_longitudinal_polar_phonon_meV": 61}, "structure": {"cell": {"a": 5.818, "b": 3.965, "c": 8.258, "beta": 100.87}, "sites": [["La", "2e", 0.2248, 0.25, 0.3928], ["Y", "2e", 0.3946, 0.25, 0.833], ["O", "2e", 0.0651, 0.25, 0.6587], ["O", "2e", 0.4341, 0.25, 0.1156], ["O", "2e", 0.5532, 0.25, 0.6183]], "relaxed_in": "r²SCAN", "starting_structure": "a calculated one from the Alexandria database"}, "ground_state": {"method": "r²SCAN", "program": "dft", "energy_above_hull_meV_per_atom": 97, "magnetic_order": "none"}, "notes_on_the_results": {"notes": ["ε∞ is 3.53 and ε₀ is 12.4, and 1/ε∞ − 1/ε₀, as a mean over directions, is 0.202. The longitudinal polar modes that screen most lie between 30 and 75 meV.", "Electrons, at Γ: the conductivity mass is 0.66, and α uses ⟨√m⟩² = 0.66. Summed over the polar modes, α is 2.49, and with a mean phonon of 61 meV the length √(ħ/2mω) is 9.8 Å. The polaron is bound by 156 meV, and its mass is 1.1.", "Holes, at a point near k = (0.5, 0.19, −0.5): the conductivity mass is 1.9, and α uses ⟨√m⟩² = 2.0. Summed over the polar modes, α is 4.34, and with a mean phonon of 61 meV the length √(ħ/2mω) is 5.6 Å. The polaron is bound by 280 meV, and its mass is 6.1. So heavy a carrier, with so short a length, may really be a small polaron, which this model doesn't describe. None of these numbers for the holes counts as a value, since in r²SCAN another valley at Γ, or a flat stretch of the band, lies within 0.05 eV of their edge, and the model leaves that out.", "The remaining notes are on the crystal's structure and ground state.", "Another structure of this formula, one from the Materials Project in space group Pnma, lies 81 meV per atom below the crystal."]}, "run_times": {"this_property": ["r²SCAN DFPT Γ-point phonons, permittivity and Born charges with their ground state (10 atoms, 48 k-points, further k-points of its own for the field's response): 22 s on 16 vCPUs (AMD EPYC).", "r²SCAN single point with band energies, 5 runs (10 atoms, 48 k-points): from 10 s (bands at 1 k-point) to 20 s (bands at 105 k-points) on 4 vCPUs (AMD EPYC), summing to 64 s.", "r²SCAN single point with band energies (10 atoms, 48 k-points, bands at 197 k-points): 9 s on 16 vCPUs (AMD EPYC).", "Together these used 13 vCPU-minutes."]}}